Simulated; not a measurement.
{"formula": "Ca2ZnSn3", "space_group": "P6_3/mmc", "property": "orbital make-up of the electronic states", "method": {"name": "r²SCAN, with Löwdin's projections of the states", "program": "our DFT code", "known_error": "In our tests on 61 crystals, our DFT code and VASP agreed within 0.05 eV on a centre and 1 point on a share nine times in ten, but another choice of orbitals often changes a share by 10 to 60% of itself, and typically moves a centre by 0.1 eV, or by 0.3 for an early metal's d and 0.7 for a metal's p."}, "notes": ["Our DFT code projects the states on free atoms' orbitals, made orthogonal by Löwdin's method, and our own script averages over energy, so counts and shares are approximate.", "A shell's centre is the mean energy of the middle 80% of its filled states, over all its element's atoms, and its marks are the means around their 10% and 90% points. Its count includes its share of the bonds, so a formally empty shell has one too.", "In our tests against measurement (in arXiv:1505.05245 and arXiv:2007.11150), r²SCAN put the d states of Zn and Cd 1.6 to 3.2 eV too high.", "Energies are from the Fermi level, and states are counted down to −17 eV. A shell may have gaps between its marks, so its centre is a mean and needn't be a level. Weight in a distant band can pull a mark far out, and the centre too.", "Densities of states are of both spins, and are converged to about 5%, except beside narrow peaks and in dips. Those at the Fermi level are averaged over about 0.1 eV, so beside a steep edge they take in its tail.", "The rest of the states lies in shells that aren't named, such as most elements' outer s, or in no orbital, as between the atoms. Most metals' empty p shells aren't projected on, so their neighbours' counts and shares take in part of that weight.", "The empty d shell of Ca is projected on for the shares, and not for the counts.", "The d shell of Ca is wide enough to take in part of the neighbours' states, so its weight at the Fermi level can be too high.", "These states are calculated without spin–orbit coupling, which would split Sn 5p."], "structure": {"cell": {"a": 4.53, "c": 18.634}, "sites": [["Ca", "4e", 0, 0, 0.1376], ["Zn", "2c", "1/3", "2/3", 0.25], ["Sn", "2d", "1/3", "2/3", 0.75], ["Sn", "4f", "1/3", "2/3", 0.0339]], "relaxed_in": "r²SCAN", "starting_structure": "a calculated one, made by putting other elements into a structure from the Materials Project or the Crystallography Open Database and relaxing it with the learned potential PET-OMat"}, "values": {"filled_shells": {"Zn 3d": {"electrons_per_atom": 10.0, "centre_eV": -8.15, "lower_mark_eV": -8.4, "upper_mark_eV": -7.9}, "Sn 5s": {"electrons_per_atom": 1.6, "centre_eV": -7.99, "lower_mark_eV": -10.0, "upper_mark_eV": -4.1}, "Sn 5p": {"electrons_per_atom": 3.5, "centre_eV": -2.9, "lower_mark_eV": -6.5, "upper_mark_eV": -1.3}}, "states_at_the_fermi_level_per_eV_per_atom": 0.1, "mean_states_per_eV_per_atom_in_ranges_from_the_fermi_level": {"−1.5 to 0 eV": 0.23, "−0.3 to 0 eV": 0.051, "0 to 0.3 eV": 0.24, "0 to 1.5 eV": 0.64}, "shares_at_the_fermi_level_percent": {"Ca 3d": 40, "Sn 5p": 26, "Sn 5s": 8, "the rest": 26}, "states_at_the_fermi_level_per_eV_per_atom_of_its_element": {"Ca 3d": 0.12, "Zn 3d": 0.001, "Sn 5s": 0.017, "Sn 5p": 0.052}}, "ground_state": {"method": "r²SCAN", "program": "our DFT code", "energy_above_hull_meV_per_atom": 32, "magnetic_order": "none"}, "notes_on_the_results": {"notes": ["Within 1.5 eV of the Fermi level the density of states, per eV and atom and averaged over about 0.1 eV, is highest (0.97) at +1.20 eV. Within 1.5 eV of the Fermi level it is lowest (0.044) at −0.20 eV."]}, "run_times": {"this_property": ["Our DFT code, r²SCAN single point with density of states, 2 runs (12 atoms, 243 k-points, 1,156-point k-mesh for the density of states): 19 to 23 s each on 16 vCPUs (AMD EPYC).", "Of these, the runs added for the analysis of the shells (methods run: r²SCAN) used 5.1 vCPU-minutes.", "Of these, the runs added for the analysis of the Fermi level (methods run: r²SCAN) used 6.1 vCPU-minutes.", "A calculation may also rest on runs that weren't added for it."]}}